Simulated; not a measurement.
{"material": "amorphous Si₀.₇Hf₀.₃O₁.₇₁N₀.₁₉ on Si", "family": "amorphous insulators on silicon, germanium and other cubic channels", "design": {"channel": "Si", "host": "Si", "guest": "Hf", "share": 0.3, "nitrogen": 0.1}, "what": "one cell of amorphous Si₀.₇Hf₀.₃O₁.₇₁N₀.₁₉", "formula": "Hf12N8O68Si28", "method": "Quenched from the melt with the learned potential PET-MAD, which also gave the vibrations, and relaxed with its cell in r²SCAN (our DFT code). The gap with vibrations is from one snapshot, so its difference from the gap at rest is noisy. A gap is at Γ. It passes over one filled level for every 20 anions, and up to as many empty ones that are spread over fewer than ten atoms. The optical permittivity is from r²SCAN in VASP.", "check_against_measurements": {"summary": "This method failed its check, against internal photoemission from one group on 12 channels and photoemission from seven groups on silicon. Between channels, a change in the insulator's conduction edge over the channel's valence edge was 0.68 eV off (root mean square), where 0.5 was allowed and predicting no change gives 0.70. A change of insulator was 0.69 eV off for electrons, against 0.64, and 0.87 for holes, against 0.92. Without silica, both were about twice as far off as predicting no change. Against internal photoemission, the conduction edges of insulators other than silica lay 0.5 eV too low on silicon, on average, and 0.5 eV too high on germanium. Barriers for holes were 0.7 eV too high on average, and Al₂O₃'s and HfO₂'s on silicon 0.9 to 2.3 eV too high. Nine of the alloy channels weren't compared, SiGe among them. The channel's gap, which the barrier for electrons subtracts, is unchecked, as are the density, the permittivity and the bonds.", "properties": {}}, "caveats": ["By our own rule, a cell is partly crystallised if its cations' strongest Bragg peak is over half a perfect crystal's. Glassy ones have 0.15 to 0.4 of it, and some lie between.", "The hybrid's gaps of these glasses can miss those of real films by about 2 eV either way. Silica's is 9.9 eV against a measured 8.9 (Afanas'ev and Stesmans, 2000)."], "quench_ps": 13.8, "partly_crystallised": false, "density_g_cm3": 3.766, "optical_permittivity_zz": 2.54, "gap_ev": {"r2scan": 4.979, "hse06": 5.993, "dielectric_dependent_pbe0": 8.101, "dielectric_dependent_pbe0_with_vibrations": 7.98}, "cations": {"Hf": {"anions_around": 5.083, "median_bond_angstrom": 2.03}, "Si": {"anions_around": 4.0, "median_bond_angstrom": 1.626}}, "largest_force_left_ev_angstrom": 0.053, "structure_from_learned_potential": {"lattice_angstrom": [[12.222, 0.0, 0.0], [0.0, 12.222, 0.0], [0.0, 0.0, 12.222]], "sites_fractional": [["N", 0.7653, 0.1989, 0.0156], ["O", 0.3718, 0.1435, 0.5779], ["N", 0.4007, 0.9433, 0.474], ["O", 0.6245, 0.7952, 0.1552], ["O", 0.8712, 0.6016, 0.2269], ["O", 0.5936, 0.2297, 0.3153], ["O", 0.9785, 0.7593, 0.6081], ["Si", 0.7664, 0.3122, 0.0963], ["O", 0.232, 0.4353, 0.3599], ["O", 0.79, 0.9209, 0.5006], ["O", 0.6323, 0.4427, 0.7263], ["N", 0.7445, 0.9782, 0.2273], ["O", 0.341, 0.0147, 0.0853], ["O", 0.3522, 0.9628, 0.8748], ["Si", 0.6232, 0.9094, 0.2217], ["O", 0.1691, 0.0462, 0.9651], ["Si", 0.9651, 0.4423, 0.6037], ["Si", 0.2922, 0.7385, 0.0703], ["O", 0.1204, 0.6063, 0.6448], ["O", 0.2424, 0.7232, 0.1918], ["O", 0.1978, 0.8682, 0.3504], ["Si", 0.3621, 0.4188, 0.364], ["Si", 0.4663, 0.2225, 0.278], ["Hf", 0.6202, 0.5281, 0.9968], ["Si", 0.7191, 0.2642, 0.331], ["O", 0.589, 0.687, 0.9633], ["Si", 0.3539, 0.0739, 0.466], ["O", 0.0189, 0.9837, 0.4239], ["O", 0.8137, 0.277, 0.8297], ["Hf", 0.7703, 0.2368, 0.5756], ["Hf", 0.0613, 0.2387, 0.6788], ["Si", 0.1469, 0.6152, 0.9192], ["O", 0.8875, 0.8134, 0.2988], ["O", 0.0096, 0.1801, 0.8125], ["O", 0.5383, 0.9869, 0.1584], ["O", 0.4128, 0.3429, 0.27], ["Hf", 0.856, 0.9544, 0.3594], ["O", 0.7695, 0.7285, 0.6069], ["N", 0.4372, 0.3395, 0.6978], ["O", 0.2515, 0.636, 0.9981], ["Si", 0.6706, 0.0245, 0.7421], ["O", 0.7017, 0.1132, 0.6495], ["Hf", 0.7495, 0.5489, 0.3805], ["N", 0.9144, 0.314, 0.6082], ["O", 0.0593, 0.6881, 0.2929], ["Hf", 0.1207, 0.7625, 0.6894], ["O", 0.5183, 0.443, 0.9001], ["O", 0.0852, 0.8791, 0.1891], ["O", 0.5967, 0.8526, 0.5561], ["Si", 0.4485, 0.0509, 0.8468], ["Si", 0.4957, 0.6071, 0.4453], ["Hf", 0.8325, 0.0857, 0.1406], ["Hf", 0.9069, 0.5375, 0.0728], ["O", 0.4005, 0.14, 0.3596], ["O", 0.9674, 0.0973, 0.034], ["O", 0.2764, 0.7602, 0.6486], ["O", 0.727, 0.5172, 0.5344], ["Si", 0.1044, 0.1305, 0.045], ["O", 0.2379, 0.8438, 0.0109], ["O", 0.1474, 0.1177, 0.1687], ["Si", 0.4009, 0.4287, 0.5931], ["Si", 0.8858, 0.6708, 0.5736], ["O", 0.5402, 0.0064, 0.7632], ["O", 0.4475, 0.7373, 0.4599], ["O", 0.0703, 0.4165, 0.6962], ["O", 0.2246, 0.2507, 0.6887], ["Si", 0.4623, 0.0667, 0.0895], ["Hf", 0.9379, 0.2395, 0.9397], ["O", 0.7847, 0.563, 0.9858], ["O", 0.5788, 0.8843, 0.3449], ["O", 0.1124, 0.7203, 0.8456], ["O", 0.8883, 0.37, 0.068], ["O", 0.3868, 0.1543, 0.7954], ["Si", 0.5414, 0.3688, 0.794], ["O", 0.3938, 0.3577, 0.4788], ["Hf", 0.1754, 0.5325, 0.4757], ["O", 0.2195, 0.6787, 0.4377], ["Si", 0.1772, 0.5025, 0.7068], ["N", 0.5062, 0.5226, 0.5613], ["O", 0.6439, 0.3298, 0.552], ["Si", 0.5465, 0.7116, 0.086], ["O", 0.9035, 0.5543, 0.6406], ["O", 0.4117, 0.5433, 0.3653], ["O", 0.7208, 0.0744, 0.8547], ["O", 0.0915, 0.2548, 0.0039], ["O", 0.0558, 0.1036, 0.5931], ["Si", 0.2733, 0.9662, 0.9817], ["O", 0.4213, 0.7563, 0.0848], ["N", 0.8806, 0.6426, 0.4352], ["Si", 0.7156, 0.205, 0.8816], ["O", 0.5578, 0.5878, 0.1353], ["Si", 0.5118, 0.8632, 0.4565], ["O", 0.4608, 0.1815, 0.1528], ["O", 0.7431, 0.3924, 0.3395], ["O", 0.5042, 0.0819, 0.9647], ["O", 0.6716, 0.3972, 0.0957], ["O", 0.7793, 0.1862, 0.4193], ["Si", 0.1092, 0.0134, 0.5183], ["Si", 0.7244, 0.8514, 0.5928], ["Si", 0.9287, 0.6894, 0.3163], ["Hf", 0.2838, 0.8123, 0.4986], ["O", 0.0416, 0.5748, 0.993], ["Hf", 0.1105, 0.0084, 0.2795], ["O", 0.1552, 0.9065, 0.5795], ["N", 0.2736, 0.4797, 0.611], ["O", 0.2134, 0.0648, 0.4406], ["O", 0.5998, 0.2557, 0.8405], ["O", 0.6104, 0.627, 0.3835], ["O", 0.9473, 0.0602, 0.2531], ["Si", 0.1476, 0.7824, 0.2592], ["Si", 0.6279, 0.4564, 0.5942], ["O", 0.728, 0.9102, 0.7114], ["O", 0.785, 0.2368, 0.2122], ["Si", 0.3534, 0.2217, 0.6871], ["O", 0.1934, 0.5202, 0.8357], ["O", 0.0284, 0.4667, 0.4894]]}, "structure_after_r2scan": {"lattice_angstrom": [[12.123, -0.133, -0.109], [-0.133, 12.198, 0.084], [-0.109, 0.084, 12.313]], "sites_fractional": [["N", 0.7673, 0.1997, 0.0143], ["O", 0.3761, 0.1417, 0.579], ["N", 0.4048, 0.9435, 0.4743], ["O", 0.6216, 0.8003, 0.1528], ["O", 0.8675, 0.604, 0.2282], ["O", 0.5895, 0.2365, 0.31], ["O", 0.9805, 0.7559, 0.6064], ["Si", 0.7669, 0.3126, 0.0933], ["O", 0.2229, 0.434, 0.3624], ["O", 0.7953, 0.9208, 0.5039], ["O", 0.6375, 0.4429, 0.7212], ["N", 0.7469, 0.9793, 0.2279], ["O", 0.3405, 0.0079, 0.0885], ["O", 0.3496, 0.9626, 0.8787], ["Si", 0.6229, 0.9114, 0.2229], ["O", 0.1692, 0.0491, 0.9683], ["Si", 0.9614, 0.4366, 0.6037], ["Si", 0.2883, 0.7386, 0.0692], ["O", 0.1202, 0.6022, 0.6448], ["O", 0.2404, 0.7274, 0.1905], ["O", 0.2005, 0.87, 0.3504], ["Si", 0.3538, 0.418, 0.3653], ["Si", 0.46, 0.2255, 0.2764], ["Hf", 0.6201, 0.5317, 0.9956], ["Si", 0.7179, 0.2659, 0.3257], ["O", 0.5876, 0.6907, 0.9627], ["Si", 0.3572, 0.0733, 0.4679], ["O", 0.0207, 0.983, 0.4249], ["O", 0.8195, 0.2911, 0.8366], ["Hf", 0.7625, 0.2326, 0.5693], ["Hf", 0.06, 0.2327, 0.6798], ["Si", 0.1456, 0.6103, 0.9183], ["O", 0.8882, 0.816, 0.3003], ["O", 0.009, 0.181, 0.8159], ["O", 0.5379, 0.9946, 0.1669], ["O", 0.4024, 0.3434, 0.2719], ["Hf", 0.8575, 0.9548, 0.362], ["O", 0.7705, 0.7266, 0.6081], ["N", 0.4394, 0.3384, 0.6958], ["O", 0.2495, 0.633, 0.0001], ["Si", 0.6722, 0.0228, 0.7431], ["O", 0.6914, 0.1084, 0.6435], ["Hf", 0.7467, 0.5503, 0.3749], ["N", 0.9103, 0.3061, 0.608], ["O", 0.0581, 0.6912, 0.2898], ["Hf", 0.1234, 0.7581, 0.689], ["O", 0.524, 0.4432, 0.8943], ["O", 0.0859, 0.886, 0.1894], ["O", 0.5994, 0.8519, 0.5566], ["Si", 0.4501, 0.0492, 0.8516], ["Si", 0.494, 0.6075, 0.4434], ["Hf", 0.8351, 0.0877, 0.1423], ["Hf", 0.9072, 0.5402, 0.0765], ["O", 0.3996, 0.1408, 0.3608], ["O", 0.9717, 0.1038, 0.0385], ["O", 0.2796, 0.7562, 0.6481], ["O", 0.7273, 0.5164, 0.5274], ["Si", 0.1104, 0.135, 0.0479], ["O", 0.2303, 0.8418, 0.0086], ["O", 0.1549, 0.1218, 0.1711], ["Si", 0.3995, 0.4286, 0.5928], ["Si", 0.8848, 0.6672, 0.5727], ["O", 0.5435, 0.0009, 0.7749], ["O", 0.4476, 0.7371, 0.4585], ["O", 0.0689, 0.4104, 0.6957], ["O", 0.2259, 0.2458, 0.6862], ["Si", 0.4599, 0.0686, 0.0931], ["Hf", 0.9448, 0.2456, 0.942], ["O", 0.7853, 0.5676, 0.9883], ["O", 0.5821, 0.8822, 0.3457], ["O", 0.113, 0.7155, 0.8437], ["O", 0.8904, 0.3734, 0.0716], ["O", 0.3909, 0.151, 0.7939], ["Si", 0.5461, 0.3692, 0.79], ["O", 0.3877, 0.3579, 0.4799], ["Hf", 0.1714, 0.5303, 0.4778], ["O", 0.2164, 0.6776, 0.4386], ["Si", 0.1769, 0.4988, 0.7077], ["N", 0.5066, 0.5229, 0.5589], ["O", 0.64, 0.3293, 0.5486], ["Si", 0.5449, 0.7134, 0.0839], ["O", 0.9024, 0.5492, 0.6396], ["O", 0.4054, 0.5433, 0.366], ["O", 0.732, 0.081, 0.8472], ["O", 0.1006, 0.2596, 0.0041], ["O", 0.058, 0.0952, 0.5989], ["Si", 0.2703, 0.9652, 0.9835], ["O", 0.4191, 0.7569, 0.0813], ["N", 0.8804, 0.6426, 0.435], ["Si", 0.7219, 0.2098, 0.8796], ["O", 0.5573, 0.5889, 0.1331], ["Si", 0.5143, 0.8633, 0.4561], ["O", 0.4511, 0.1843, 0.1525], ["O", 0.7463, 0.3938, 0.3357], ["O", 0.5036, 0.084, 0.9698], ["O", 0.6719, 0.3968, 0.0918], ["O", 0.774, 0.1854, 0.4152], ["Si", 0.1111, 0.0105, 0.5209], ["Si", 0.728, 0.8506, 0.5954], ["Si", 0.9279, 0.6917, 0.3172], ["Hf", 0.2851, 0.8099, 0.4994], ["O", 0.0394, 0.5698, 0.9911], ["Hf", 0.1134, 0.0128, 0.2822], ["O", 0.1583, 0.9021, 0.5787], ["N", 0.2725, 0.4777, 0.6127], ["O", 0.2152, 0.0642, 0.4446], ["O", 0.6041, 0.2557, 0.8359], ["O", 0.6076, 0.6276, 0.3798], ["O", 0.9497, 0.0648, 0.2561], ["Si", 0.1481, 0.7873, 0.2577], ["Si", 0.6285, 0.4564, 0.5901], ["O", 0.7312, 0.9098, 0.7132], ["O", 0.7829, 0.2374, 0.21], ["Si", 0.3556, 0.2186, 0.6861], ["O", 0.1905, 0.5157, 0.8367], ["O", 0.0232, 0.4625, 0.49]]}, "run_times": ["r²SCAN and HSE06 on the channel's crystal in our DFT code (8 atoms): 26 s on 16 vCPUs (Intel Xeon).", "melt, quench and vibrations of the glass with PET-MAD, 6 runs (116 atoms): 943 to 2,788 s each on 4 vCPUs (AMD EPYC, Intel Xeon).", "r²SCAN relaxation of the glass in our DFT code, 6 runs (116 atoms): 164 to 532 s each on 16 vCPUs (AMD EPYC, Intel Xeon).", "levels of the glass in our DFT code, once with HSE06 and twice with dielectric-dependent PBE0, 6 runs (116 atoms): 365 to 622 s each on 16 vCPUs (AMD EPYC, Intel Xeon).", "melt and quench of the insulator on the channel with PET-MAD, 10 runs (228 atoms): 996 to 1,320 s each on 16 vCPUs (AMD EPYC).", "r²SCAN relaxation of the stack in our DFT code, 10 runs (228 atoms): 113 to 448 s each on 16 vCPUs (Intel Xeon)."]}